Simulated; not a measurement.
{"formula": "Ti2Ge", "space_group": "P4/nmm", "property": "plasma frequency and Fermi velocity", "method": {"name": "r²SCAN", "program": "The DFT code and BoltzTraP2 26.3.1", "known_error": "In our tests on 28 metals, its plasma frequencies missed the measured ones by 13% in the median and were mostly too high, most of all in the magnets Fe and FeSn, at 1.7 and 2.6 times the measured."}, "notes": ["BoltzTraP2 interpolated the bands from 630 irreducible k-points. The sums over the Fermi surface are at 300 K, without spin–orbit coupling, averaged over magnetic domains. The plasma frequency is Drude's, unscreened. All electrons are taken to have one mean free path λ, which isn't calculated. Correlations that make electrons heavier are left out.", "These are the figures of the magnetic order that is given, and can change much with that order.", "The remaining notes are on the crystal's structure and ground state.", "r²SCAN can give a metal moments that are too large, or that the real one lacks, and can choose the wrong order."], "caution": "The crystal's structure or ground state is in some doubt; see the notes after the results.", "values": {"plasma_frequency_eV": 2.44, "rms_fermi_velocity_1e5_m_per_s": 2.37, "resistivity_times_mean_free_path_1e-16_ohm_m2": 21.6, "lowest_plasma_frequency_eV": 2.06, "highest_plasma_frequency_eV": 2.61, "resistivity_times_mean_free_path_along_best_axis_1e-16_ohm_m2": 19.5, "resistivity_times_mean_free_path_along_worst_axis_1e-16_ohm_m2": 27.5}, "structure": {"origin_choice": 2, "cell": {"a": 3.708, "c": 7.133}, "sites": [["Ti", "2a", 0.75, 0.25, 0], ["Ti", "2c", 0.25, 0.25, 0.3576], ["Ge", "2c", 0.25, 0.25, 0.7252]], "relaxed_in": "r²SCAN", "starting_structure": "a calculated one from the Alexandria database"}, "ground_state": {"method": "r²SCAN", "program": "dft", "energy_above_hull_meV_per_atom": 25, "magnetic_order": "antiferromagnetic"}, "notes_on_the_results": {"notes": ["The plasma frequency is 2.61 eV in the ab plane and 2.06 along c, with a root mean square of 2.44. On their own k-mesh, these sums have 0.66 states per eV and atom at the Fermi level.", "The resistivity times λ is 19.5 × 10⁻¹⁶ Ω m² in the ab plane and 27.5 along c, with a harmonic mean of 21.6.", "The remaining notes are on the crystal's structure and ground state.", "The crystal lies 25 meV per atom above another structure of this formula, one from Alexandria in space group P-62m.", "In its magnetic order, a distortion strains the crystal by up to 0.5% and shifts atoms by up to 0.01 Å, which is averaged out in the structure that is given."]}, "run_times": {"this_property": ["r²SCAN single point with band energies, 8 runs (24 atoms, 288 k-points, spin-polarised): from 81 s (bands at 48 k-points) to 4.8 min (bands at 260 k-points) on 16 vCPUs (AMD EPYC), summing to 24 min.", "BoltzTraP2, band interpolation and Boltzmann transport, 4 runs (24 atoms, 24 bands): from 3 s (48 irreducible k-points) to 9 s (630 irreducible k-points) on 4 vCPUs, summing to 19 s.", "Together these used 6.5 vCPU-hours."]}}